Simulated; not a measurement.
{"formula": "Cd4BeS5", "space_group": "I-4", "property": "Seebeck coefficient against doping and temperature", "of": {"carriers": "holes"}, "method": {"name": "Boltzmann equation at a constant relaxation time, on r²SCAN's bands with spin–orbit coupling", "program": "The DFT code and BoltzTraP2 26.3.1"}, "notes": ["BoltzTraP2 interpolated the bands from 157 k-points that symmetry leaves distinct, and misses further points near the edges by about 2 meV.", "Each mass is that of one parabolic band with as many holes and the same conductivity or Seebeck coefficient.", "The values without an axis are for grains of all orientations side by side.", "While one sign of carrier conducts, the coefficient depends on how the relaxation time changes with energy, and not on its length. The second set of values has scattering in proportion to the density of states, which in doped crystals missed measurements by more, nearly always falling short, and sometimes had the wrong sign.", "Doping only moves the Fermi level in the static crystal's bands, which is crude at 10²¹ per cm³. Phonon drag and polarons are left out, and whether the crystal can be so doped or so heated isn't calculated.", "The remaining notes are on the crystal's structure and ground state.", "The gap in r²SCAN is typically 20 to 30% too narrow, by our tests."], "caution": "Some of these results are doubtful; see the notes after them.", "values": {"net_doping_per_cm3": [1e+18, 1e+19, 1e+20, 1e+21], "seebeck_coefficient_microvolt_per_K": {"300 K": [608, 411, 226, 80], "600 K": [708, 510, 315, 135], "900 K": [756, 558, 361, 171]}, "seebeck_coefficient_with_scattering_by_density_of_states_microvolt_per_K": {"300 K": [517, 322, 154, 47], "600 K": [636, 439, 248, 87], "900 K": [695, 496, 301, 120]}, "seebeck_coefficient_by_axis_microvolt_per_K": {"a": {"300 K": [607, 410, 225, 80], "600 K": [708, 510, 314, 135], "900 K": [757, 558, 361, 171]}, "c": {"300 K": [610, 414, 227, 79], "600 K": [709, 511, 315, 135], "900 K": [756, 558, 360, 170]}}, "conductivity_over_relaxation_time_1e18_per_ohm_m_s": {"300 K": [0.025, 0.25, 2.5, 25], "600 K": [0.024, 0.24, 2.4, 23], "900 K": [0.022, 0.22, 2.2, 20]}, "conductivity_over_relaxation_time_by_axis_1e18_per_ohm_m_s": {"a": {"300 K": [0.026, 0.26, 2.6, 26], "600 K": [0.025, 0.25, 2.5, 24], "900 K": [0.023, 0.23, 2.3, 21]}, "c": {"300 K": [0.023, 0.23, 2.4, 23], "600 K": [0.023, 0.23, 2.3, 21], "900 K": [0.021, 0.21, 2.0, 19]}}, "fermi_level_below_the_valence_band_top_eV": {"300 K": [-0.11, -0.04, 0.02, 0.15], "600 K": [-0.28, -0.16, -0.04, 0.13], "900 K": [-0.48, -0.3, -0.12, 0.09]}, "conductivity_mass_in_electron_masses": {"300 K": [1.1, 1.1, 1.1, 1.1], "600 K": [1.2, 1.2, 1.2, 1.2], "900 K": [1.3, 1.3, 1.3, 1.4]}, "seebeck_mass_in_electron_masses": {"300 K": [2.4, 2.4, 2.6, 2.8], "600 K": [2.6, 2.6, 2.7, 2.6], "900 K": [2.6, 2.6, 2.5, 2.5]}, "highest_power_factor_over_relaxation_time_1e10_W_per_m_K2_s": {"300 K": 17, "600 K": 42, "900 K": 59}, "doping_at_that_power_factor_per_cm3": {"300 K": 5e+20, "600 K": 8e+20, "900 K": 1e+21}, "seebeck_coefficient_at_that_power_factor_microvolt_per_K": {"300 K": 120, "600 K": 154, "900 K": 171}, "gap_of_these_bands_eV": 2.02}, "structure": {"cell": {"a": 8.922, "c": 5.691}, "sites": [["Cd", "8g", 0.1045, 0.2902, 0.4999], ["Be", "2a", 0, 0, 0], ["S", "2c", 0, 0.5, 0.25], ["S", "8g", 0.0837, 0.8217, 0.786]], "relaxed_in": "r²SCAN", "starting_structure": "a calculated one, made by putting other elements into a structure from the Materials Project or the Crystallography Open Database and relaxing it with the learned potential PET-OMat"}, "ground_state": {"method": "r²SCAN", "program": "dft", "energy_above_hull_meV_per_atom": 25, "magnetic_order": "none"}, "notes_on_the_results": {"notes": ["The bands have a gap of 2.02 eV, against a gap of 2.04 eV without spin–orbit coupling.", "Within 0.3 eV of their top, the valence bands have maxima at Γ (one valley, shared by 2 bands) and at Γ (one valley, 0.06 eV lower).", "The highest power factor is sought among the dopings of 10¹⁷ to 10²¹ per cm³ that give the coefficient the carriers' own sign, and leave the Fermi level within 0.5 eV of the gap. At 900 K it is still rising at one of those limits."], "on_the_method": {"known_error": "In our only tests with gaps over 1 eV in r²SCAN, on three oxides and TiCoSb, whose gaps reach 2.2 eV, it fell short of all 14 measured coefficients, typically by a third."}}, "run_times": {"this_property": ["r²SCAN+SOC single point with band energies, 3 runs (10 atoms, 45 k-points): from 18 s (bands at 31 k-points) to 37 s (bands at 81 k-points) on 16 vCPUs (AMD EPYC), summing to 83 s.", "BoltzTraP2, band interpolation and Boltzmann transport (10 atoms, 12 bands, 157 irreducible k-points): 6 s on 4 vCPUs (Intel Xeon).", "BoltzTraP2, band interpolation and search for valleys (10 atoms, 12 bands, 157 irreducible k-points): 4 s on 4 vCPUs (Intel Xeon).", "Together these used 23 vCPU-minutes."]}}